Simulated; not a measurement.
{"formula": "YBiV2O8", "space_group": "I-4m2", "property": "Seebeck coefficient against doping and temperature", "of": {"carriers": "electrons"}, "method": {"name": "Boltzmann equation at a constant relaxation time, on r²SCAN's bands with spin–orbit coupling", "program": "The DFT code and BoltzTraP2 26.3.1", "known_error": "In our only tests with gaps over 1 eV in r²SCAN, on three oxides and TiCoSb, whose gaps reach 2.2 eV, it fell short of all 14 measured coefficients, typically by a third."}, "notes": ["BoltzTraP2 interpolated the bands from 97 k-points that symmetry leaves distinct, and misses further points near the edges by about 1 meV.", "Each mass is that of one parabolic band with as many electrons and the same conductivity or Seebeck coefficient.", "The values without an axis are for grains of all orientations side by side.", "While one sign of carrier conducts, the coefficient depends on how the relaxation time changes with energy, and not on its length. The second set of values has scattering in proportion to the density of states, which in doped crystals missed measurements by more, nearly always falling short, and sometimes had the wrong sign.", "Doping only moves the Fermi level in the static crystal's bands, which is crude at 10²¹ per cm³. Phonon drag and polarons are left out, and whether the crystal can be so doped or so heated isn't calculated."], "caution": "Some of these results are doubtful; see the notes after them.", "values": {"net_doping_per_cm3": [1e+18, 1e+19, 1e+20, 1e+21], "seebeck_coefficient_microvolt_per_K": {"300 K": [-693, -495, -298, -117], "600 K": [-759, -561, -363, -167], "900 K": [-789, -591, -392, -193]}, "seebeck_coefficient_with_scattering_by_density_of_states_microvolt_per_K": {"300 K": [-653, -455, -259, -86], "600 K": [-726, -527, -329, -137], "900 K": [-763, -565, -366, -170]}, "seebeck_coefficient_by_axis_microvolt_per_K": {"a": {"300 K": [-692, -494, -297, -118], "600 K": [-765, -567, -369, -175], "900 K": [-798, -600, -401, -203]}, "c": {"300 K": [-693, -495, -298, -116], "600 K": [-756, -558, -360, -162], "900 K": [-785, -586, -388, -188]}}, "conductivity_over_relaxation_time_1e18_per_ohm_m_s": {"300 K": [0.012, 0.12, 1.2, 11], "600 K": [0.0098, 0.098, 0.97, 9.0], "900 K": [0.0079, 0.079, 0.79, 7.3]}, "conductivity_over_relaxation_time_by_axis_1e18_per_ohm_m_s": {"a": {"300 K": [0.0054, 0.054, 0.54, 5.0], "600 K": [0.0047, 0.047, 0.46, 4.3], "900 K": [0.0039, 0.039, 0.39, 3.7]}, "c": {"300 K": [0.024, 0.24, 2.4, 22], "600 K": [0.02, 0.2, 2.0, 18], "900 K": [0.016, 0.16, 1.6, 15]}}, "fermi_level_above_the_conduction_band_bottom_eV": {"300 K": [-0.15, -0.09, -0.03, 0.06], "600 K": [-0.35, -0.23, -0.11, 0.03], "900 K": [-0.57, -0.39, -0.21, -0.02]}, "conductivity_mass_in_electron_masses": {"300 K": [2.4, 2.4, 2.4, 2.6], "600 K": [2.9, 2.9, 2.9, 3.1], "900 K": [3.5, 3.6, 3.6, 3.9]}, "seebeck_mass_in_electron_masses": {"300 K": [4.7, 4.7, 4.7, 4.3], "600 K": [3.9, 3.9, 3.9, 3.6], "900 K": [3.3, 3.3, 3.3, 3.0]}, "highest_power_factor_over_relaxation_time_1e10_W_per_m_K2_s": {"300 K": 16, "600 K": 25, "900 K": 27}, "doping_at_that_power_factor_per_cm3": {"300 K": 6e+20, "600 K": 8e+20, "900 K": 1e+21}, "seebeck_coefficient_at_that_power_factor_microvolt_per_K": {"300 K": -158, "600 K": -183, "900 K": -193}, "gap_of_these_bands_eV": 3.0}, "structure": {"cell": {"a": 7.219, "c": 6.362}, "sites": [["Y", "2a", 0, 0, 0], ["Bi", "2c", 0, 0.5, 0.25], ["V", "2b", 0, 0, 0.5], ["V", "2d", 0, 0.5, 0.75], ["O", "8i", 0.1795, 0, 0.6749], ["O", "8i", 0.3148, 0, 0.0816]], "relaxed_in": "r²SCAN", "starting_structure": "a calculated one from the Materials Project"}, "ground_state": {"method": "r²SCAN", "program": "dft", "energy_above_hull_meV_per_atom": 5, "magnetic_order": "none"}, "notes_on_the_results": {"notes": ["The bands have a gap of 3.00 eV, against a gap of 3.06 eV without spin–orbit coupling.", "Within 0.3 eV of their bottom, the conduction bands have minima at a point near k = (0.14, 0.14, 0.57) (2 valleys, in one spin–orbit branch) and at Γ (one valley, 0.03 eV higher). Here k is in the reciprocal axes of the conventional cell. Valleys with a barrier of under 15 meV between them count as one. Where the coupling parts the spins, a valley that is named for a point may lie beside it.", "The highest power factor is sought among the dopings of 10¹⁷ to 10²¹ per cm³ that give the coefficient the carriers' own sign, and leave the Fermi level within 0.5 eV of the gap. At 900 K it is still rising at one of those limits.", "The remaining notes are on the crystal's structure and ground state.", "Without spin–orbit coupling, a wide gap in r²SCAN of an oxide of Bi is typically within about 10% of the measured edge of absorption."]}, "run_times": {"this_property": ["r²SCAN+SOC single point with band energies, 2 runs (12 atoms, 4×4×4 k-mesh): 13 s (bands at 30 k-points) and 18 s (bands at 103 k-points) on 16 vCPUs (AMD EPYC).", "BoltzTraP2, band interpolation and Boltzmann transport (12 atoms, 24 bands, 97 irreducible k-points): 7 s on 4 vCPUs (AMD EPYC).", "BoltzTraP2, band interpolation and search for valleys (12 atoms, 24 bands, 97 irreducible k-points): 2 s on 4 vCPUs (AMD EPYC).", "Together these used 8.9 vCPU-minutes."]}}